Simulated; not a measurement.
{"formula": "C7H3CdNO4", "space_group": "P2_1/c", "property": "orbital make-up of the electronic states", "method": {"name": "r²SCAN+rVV10, with Löwdin's projections of the states", "program": "our DFT code", "known_error": "In our tests on 61 crystals, our DFT code and VASP agreed within 0.05 eV on a centre and 1 point on a share nine times in ten, but another choice of orbitals often changes a share by 10 to 60% of itself, and typically moves a centre by 0.1 eV, or by 0.3 for an early metal's d and 0.7 for a metal's p."}, "notes": ["Our DFT code projects the states on free atoms' orbitals, made orthogonal by Löwdin's method, and our own script averages over energy, so counts and shares are approximate.", "A shell's centre is the mean energy of the middle 80% of its filled states, over all its element's atoms, and its marks are the means around their 10% and 90% points. Its count includes its share of the bonds, so a formally empty shell has one too.", "In our tests against measurement (in arXiv:1505.05245 and arXiv:2007.11150), r²SCAN put the d states of Zn and Cd 1.6 to 3.2 eV too high.", "Energies are from the valence-band top, and states are counted down to −12 eV, or −17 for Cd 4d. A shell may have gaps between its marks, so its centre is a mean and needn't be a level. Weight in a distant band can pull a mark far out, and the centre too.", "The shares of the highest filled and the lowest empty state are means over any states that are degenerate with them. Those within 0.3 eV can differ, since a flatter band nearby can outweigh that state.", "The rest of the states lies in shells that aren't named, such as most elements' outer s, or in no orbital, as between the atoms. Most metals' empty p shells aren't projected on, so their neighbours' counts and shares take in part of that weight.", "The remaining notes are on the crystal's structure and ground state.", "The gap in r²SCAN+rVV10 is typically 20 to 30% too narrow, by our tests."], "caution": "Some of these results are doubtful; see the notes after them.", "values": {"filled_shells": {"Cd 4d": {"electrons_per_atom": 10.0, "centre_eV": -5.99, "lower_mark_eV": -7.0, "upper_mark_eV": -4.2}, "C 2p": {"electrons_per_atom": 2.5, "centre_eV": -5.23, "lower_mark_eV": -10.2, "upper_mark_eV": -1.2}, "O 2p": {"electrons_per_atom": 4.8, "centre_eV": -2.91, "lower_mark_eV": -7.1, "upper_mark_eV": -0.3}, "N 2p": {"electrons_per_atom": 3.6, "centre_eV": -4.19, "lower_mark_eV": -9.7, "upper_mark_eV": -1.0}, "H 1s": {"electrons_per_atom": 0.7, "centre_eV": -5.98, "lower_mark_eV": -10.4, "upper_mark_eV": -3.3}}, "shares_within_0.3_eV_of_the_valence_band_top_percent": {"O 2p": 71, "C 2p": 19, "N 2p": 4, "Cd 4d": 3, "the rest": 3}, "shares_within_0.3_eV_of_the_conduction_band_bottom_percent": {"C 2p": 68, "N 2p": 17, "O 2p": 10, "the rest": 5}, "shares_of_the_highest_filled_state_percent": {"O 2p": 70, "C 2p": 21, "N 2p": 3, "Cd 4d": 3, "the rest": 3}, "shares_of_the_lowest_empty_state_percent": {"C 2p": 69, "N 2p": 14, "O 2p": 9, "the rest": 7}}, "structure": {"cell": {"a": 10.737, "b": 7.874, "c": 8.541, "beta": 113.14}, "sites": [["Cd", "4e", 0.1383, 0.1318, 0.4642], ["C", "4e", 0.0831, 0.7398, 0.4016], ["C", "4e", 0.2173, 0.7377, 0.8858], ["C", "4e", 0.2546, 0.0571, 0.869], ["C", "4e", 0.2923, 0.626, 0.3652], ["C", "4e", 0.3642, 0.5429, 0.8476], ["C", "4e", 0.4109, 0.6622, 0.3424], ["C", "4e", 0.4469, 0.6713, 0.831], ["O", "4e", 0.0061, 0.6249, 0.3193], ["O", "4e", 0.059, 0.6524, 0.9967], ["O", "4e", 0.2271, 0.107, 0.9912], ["O", "4e", 0.2618, 0.1516, 0.7537], ["N", "4e", 0.2555, 0.576, 0.8814], ["H", "4e", 0.3838, 0.0903, 0.3351], ["H", "4e", 0.4748, 0.5594, 0.334], ["H", "4e", 0.461, 0.1433, 0.6876]], "relaxed_in": "r²SCAN+rVV10", "starting_structure": "a measured one from the Crystallography Open Database"}, "ground_state": {"method": "r²SCAN+rVV10", "program": "our DFT code", "energy_above_hull_meV_per_atom": 211, "magnetic_order": "none"}, "notes_on_the_results": {"notes": ["What a shell has below the lowest energy that is counted, as in the 2s bands of N, O and F, is left out, so its count can be short. That limit may run through a band here, so the marks and centres of C 2p and H 1s may depend on it."]}, "run_times": {"this_property": ["Our DFT code, r²SCAN+rVV10 single point with density of states (64 atoms, 48 k-points, 294-point k-mesh for the density of states): 1.8 min on 16 vCPUs (AMD EPYC)."]}}